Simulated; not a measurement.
{"formula": "W2NiB2", "space_group": "P4/mbm", "property": "Bader charges", "method": {"name": "r²SCAN, with Bader's analysis of the density", "program": "our DFT code", "known_error": "In our tests on over 100 crystals, our DFT code's and VASP's mean charges of an element differed by 0.01 e in the median, and by about 0.3 e at most, in perchlorates, where our DFT code's match a calculation with all the electrons."}, "notes": ["A Bader charge is not an oxidation state: in a salt it's usually smaller, and in an alloy it also counts how the atoms share the space.", "Our own script averages the atoms' charges, and gives any maximum of the density on a bond between two like atoms of a non-metal or metalloid to those atoms.", "Electrons between the atoms, as in an electride, count as an atom's unless the density has a maximum there.", "The values leave out spin–orbit coupling."], "caution": "The crystal's structure or ground state is in some doubt; see the notes after the results.", "values": {"mean_charges_e": {"W": 0.96, "Ni": -0.15, "B": -0.88}, "mean_basin_volumes_Å3": {"W": 12.5, "Ni": 10.1, "B": 8.2}}, "structure": {"cell": {"a": 5.676, "c": 3.202}, "sites": [["W", "4g", 0.1789, 0.6789, 0], ["Ni", "2b", 0, 0, 0.5], ["B", "4h", 0.3877, 0.8877, 0.5]], "relaxed_in": "r²SCAN", "starting_structure": "a calculated one from the Open Quantum Materials Database"}, "ground_state": {"method": "r²SCAN", "program": "our DFT code", "energy_above_hull_meV_per_atom": 91, "magnetic_order": "none"}, "notes_on_the_results": {"notes": ["The remaining notes are on the crystal's structure and ground state.", "The crystal lies 91 meV per atom above another structure of this formula, one from the Materials Project in space group Immm."]}, "run_times": {"this_property": ["Our DFT code, r²SCAN single point with Bader charges (10 atoms, 792 k-points): 50 s on 4 vCPUs (Intel Xeon)."]}}